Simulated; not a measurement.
{"formula": "Sc2C", "space_group": "Fd-3m", "property": "electric field gradients and quadrupole couplings", "method": {"name": "r²SCAN", "program": "dft", "known_error": "In our tests on 74 crystals, 83 quadrupole couplings of various elements lay typically 10% from the measured ones, and within 25% four times in five, though small ones can be far off."}, "notes": ["The gradients are for atoms at rest. Vzz is the tensor's principal value of largest size."], "caution": "Some of these results are doubtful; see the notes after them.", "values": {"sites": {"Sc": {"Vzz_1e21_V_per_m2": 0.0}, "C": {"Vzz_1e21_V_per_m2": -0.68, "asymmetry": 0.0}}}, "structure": {"origin_choice": 2, "cell": {"a": 9.466}, "sites": [["Sc", "32e", 0.2414, 0.2414, 0.2414], ["C", "16c", 0, 0, 0]], "relaxed_in": "r²SCAN", "starting_structure": "a calculated one from the Alexandria database"}, "ground_state": {"method": "r²SCAN", "program": "dft", "energy_above_hull_meV_per_atom": 0, "magnetic_order": "none"}, "notes_on_the_results": {"notes": ["At Sc, Vzz is under 0.005 in size, and is counted as zero.", "At C, a coarser mesh of k-points may change the gradient by up to a quarter, or by 0.04 × 10²¹ V/m² where it is small."]}, "run_times": {"this_property": ["r²SCAN single point with electric field gradients, 2 runs (12 atoms): 7 s (432 k-points) and 11 s (1,024 k-points) on 4 vCPUs (AMD EPYC)."]}}